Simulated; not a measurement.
{"formula": "LuVO4", "space_group": "I4_1/amd", "property": "core-level binding energy in X-ray photoemission", "of": {"line": "V 2p3/2"}, "method": {"name": "HSE06 without the valence electrons' spin–orbit coupling, with a core electron taken out of one atom in a supercell of 48 atoms, and the valence electrons relaxed (ΔSCF)", "program": "dft", "known_error": "In our tests without moments, this calculation in HSE06 put 15 measured lines of elements past Ti too low by 0.4 to 2.8 eV, so only differences between one element's crystals should be set against measurements."}, "notes": ["The hole leaves the supercell charged. The DFT code adds 0.59 eV for its periodic images, with the electrons' permittivity of 3.9 to 4.6 that it gives in r²SCAN.", "Counted from the valence band's top, an energy tells as much of that top as of the atom's charge, and a spectrum that is counted from the Fermi level would lie higher.", "The energies are the calculation's own, with no measured line to set their scale. In the supercell, the DFT code's search for a lower state of the electrons was off. Satellites, vibrations and surfaces are left out.", "The remaining notes are on the crystal's structure and ground state.", "In our tests on thirteen oxides of pentavalent V, the gap in r²SCAN was from 13% narrower than the measured one to 30% wider, and more often wider."], "structure": {"origin_choice": 2, "cell": {"a": 7.016, "c": 6.215}, "sites": [["Lu", "4a", 0, 0.75, 0.125], ["V", "4b", 0, 0.25, 0.375], ["O", "16h", 0, 0.0631, 0.1996]], "relaxed_in": "r²SCAN", "starting_structure": "a measured one from the Crystallography Open Database"}, "values": {"binding_energy_from_the_valence_band_top_eV": 513.98, "counted_from": "the valence band's top"}, "ground_state": {"method": "r²SCAN", "program": "dft", "energy_above_hull_meV_per_atom": 0, "magnetic_order": "none"}, "notes_on_the_results": {"notes": ["The same calculation in plain r²SCAN gives 517.04 eV. Part of that difference is the core's own, and alike in all of the element's crystals."]}, "run_times": {"this_property": ["HSE06 single point (12 atoms, 32 k-points): 13 s on 16 vCPUs (AMD EPYC).", "r²SCAN DFPT permittivity and Born charges with their ground state (12 atoms, 4×4×4 k-mesh, 4×4×4 k-mesh for the density and further k-points of its own for the field's response): 15 s on 4 vCPUs (AMD EPYC).", "pydefect, image-charge correction: 3 s on 4 vCPUs (AMD EPYC).", "HSE06 ΔSCF core-level binding energy from a ground state and a spin-polarised core-hole run (48 atoms, 2×2×2 k-mesh): 11 min on 16 vCPUs (AMD EPYC).", "r²SCAN single point (12 atoms, 32 k-points): 6 s on 4 vCPUs (AMD EPYC).", "r²SCAN ΔSCF core-level binding energy from a ground state and a spin-polarised core-hole run (48 atoms, 2×2×2 k-mesh): 34 s on 16 vCPUs (AMD EPYC).", "Together these used 3.2 vCPU-hours."]}}